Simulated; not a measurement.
{"series": "the Si 2p line of Si that is bonded to three O and one N at an interface, from that of the amorphous Si₃N₄ there, by the stack", "what_changes": "the stack, and the atom's own place and strain", "about": "These values are gathered from the members' own records, and the series may have further members that aren't given here. A pair of members is compared in the methods that have both. The methods disagree on it if two put it in opposite orders, each by more than any stated margin, and it's otherwise too close to tell if one is within that margin. Signs are counted likewise. A percentage is null where the mean size is within the margin. Agreement between methods doesn't show that they're right.", "quantities": [{"quantity": "its shift, in eV", "methods_and_checks": ["XPS binding energies by ΔSCF in VASP 6.6.1, with plane waves to 420 eV and PAW potentials, in the screened hybrid HSE06, the meta-GGA r²SCAN and the GGA PBEsol, each self-consistent. A binding energy is the total energy with one core electron taken from one atom, less the ground state's, with the atoms held. The valence electrons relax about the hole. The hole is spherical and has no spin, and the other core electrons are frozen, so there are no multiplets, spin–orbit splittings, satellites or widths. The structures were relaxed beforehand in our DFT code's HSE06. The runs have the one k-point (¼, ¼, ¼). The electron leaves the cell, and the hole's periodic images are removed by this study's own solution of Komsa and Pasquarello's model, with the layers' calculated optical permittivities. That leaves a lone hole at its nearest interface, with the thick layer on each side going on for ever, and with any layer of under 8.5 Å between them as it is. No layer has free carriers. Each binding energy is calculated as a difference from the same line in a gas, and put on an absolute scale by the measured Si 2p at 107.3 eV in SiH₄ (as given in Ozaki, arXiv:1607.05544, 2016). A shift uses no measured value. The valence edge of amorphous Si₃N₄ is its bulk's, at the layer's middle in the clean stack, in each functional's own bands, and a crystal's includes spin–orbit coupling. Its distance from this cell's last filled level is our DFT code's, with r²SCAN's for PBEsol. A measurement from the Fermi level is higher by that level's height over the edge. Against measurements, this study's HSE06 values (r²SCAN's at metals) were off on average by 0.32 eV (28.4%) in 55 shifts of atoms at interfaces or defects (with the right sign in 50 of the 51 of 0.3 eV or more), 0.33 eV (12.1%) in 16 shifts between layers (with the right sign in 16 of the 16 of 0.3 eV or more) and 0.42 eV (42% of a typical shift of 1 eV) in 38 lines counted from another element's or from a metal's Fermi level. Our marks are 25% with nine right signs in ten for each of the first two groups, and 0.5 eV for the third. By those, the first misses. Without GeO₂'s values, whose miss led us to change Ge's PAW file, the first group was 0.29 eV (26.6%) off, and the first misses. 49 more measured values have no calculated one. A measured peak's assignment to a bonding is itself often inferred, and some were measured on another shell, as Ga's and Ge's 3d. Of the shifts in the first two groups, Si's 36 were 0.20 eV (10.8%) off. As a test of the frozen core, HSE06's shifts between gas molecules were set against all-electron ΔSCF in PySCF: Si 2p was, on average over 5 shifts, 0.26 eV (12%) too large. Each value is one atom's, in one small model, and atoms of one bonding differ by a few tenths of an eV in a glass. The core is frozen but for the hole."], "members": [{"member": "Si101 in a stack of SiO₂ on Si₃N₄, 1.1 Å into the amorphous Si₃N₄ from interface 2", "HSE06": 0.8, "r²SCAN": 0.83, "PBEsol": 0.76}, {"member": "Si12 in a stack of amorphous Al₂O₃ on amorphous Si₃N₄, 0.6 Å into the amorphous Si₃N₄ from interface 1", "note": "Its offsets depend much on the model, and shouldn't be taken for a real stack's. It puts Al₂O₃'s conduction edge over 1 eV under Si₃N₄'s, where this study's stacks of each on Si imply about 0.3 eV.", "HSE06": 2.04, "r²SCAN": 2.03, "PBEsol": 1.87}, {"member": "Si165 in a stack of SiO₂ on Si₃N₄ (model 2), 0.8 Å into the amorphous SiO₂ from interface 2", "HSE06": 1.29, "r²SCAN": 1.31, "PBEsol": 1.22}, {"member": "Si169 in a stack of SiO₂ on Si₃N₄, 0.5 Å into the amorphous Si₃N₄ from interface 1", "HSE06": 1.6, "r²SCAN": 1.62, "PBEsol": 1.53}, {"member": "Si54 in a stack of amorphous Al₂O₃ on amorphous Si₃N₄, 0.1 Å into the amorphous Si₃N₄ from interface 2", "note": "Its offsets depend much on the model, and shouldn't be taken for a real stack's. It puts Al₂O₃'s conduction edge over 1 eV under Si₃N₄'s, where this study's stacks of each on Si imply about 0.3 eV.", "HSE06": 1.21, "r²SCAN": 1.24, "PBEsol": 1.16}], "agreement": {"margin": 0.1, "all methods": {"on_each_member's_sign": {"agree": 5, "disagree": 0}, "on_each_pair's_order": {"agree": 9, "disagree": 0, "too_close_to_tell": 1}}, "r²SCAN against HSE06": {"on_each_member's_sign": {"agree": 5, "disagree": 0}, "on_each_pair's_order": {"agree": 9, "disagree": 0, "too_close_to_tell": 1}, "mean_difference": 0.018, "mean_absolute_difference_as_percent_of_the_mean_size": 1.6, "mean_absolute_difference_in_changes_between_members_as_percent_of_their_mean_size": 3.1}, "PBEsol against HSE06": {"on_each_member's_sign": {"agree": 5, "disagree": 0}, "on_each_pair's_order": {"agree": 9, "disagree": 0, "too_close_to_tell": 1}, "mean_difference": -0.08, "mean_absolute_difference_as_percent_of_the_mean_size": 5.8, "mean_absolute_difference_in_changes_between_members_as_percent_of_their_mean_size": 9.8}}}]}